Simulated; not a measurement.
{"formula": "RhRuTe6", "space_group": "P-1", "property": "optical response and colour of a metal", "method": {"name": "r²SCAN+rVV10", "program": "dft", "known_error": "In our tests on 21 metals, its reflectance near 633 nm missed the measured one by 4 percentage points in the median, but by 19 to 28 in copper, TiN and AuAl₂, and in an earlier test by 38 in VN."}, "notes": ["The spectrum is that of independent particles, without local fields or spin–orbit coupling. The free electrons' damping isn't calculated, but taken as 0.1 eV. The transitions between bands are smeared by 0.1 eV, and their lifetimes, which would smooth peaks and dips, are left out.", "A reflectance is a flat surface's at normal incidence, and the colour is that of its mirror reflection in daylight. They and ε are means over polarisations. The film is free-standing and has that mean ε, and the sunlight is AM1.5G. The sphere is far smaller than the wavelength, and a value for a range is a mean over photon energy.", "The lowest plasmon is taken as the first energy at which ε₁ rises through zero with an ε₂ under 2, or under 5 if that zero is sharp. The strongest peak of energy loss can lie far higher. Over 8 eV ε₁ often grazes zero, so the plasmon can be many eV wide, and another zero could have counted. Its energy hasn't been tested against measurement."], "structure": {"cell": {"a": 6.462, "b": 6.536, "c": 6.567, "alpha": 118.4, "beta": 119.27, "gamma": 91.1}, "sites": [["Rh", "1a", 0, 0, 0], ["Ru", "1e", 0.5, 0.5, 0], ["Te", "2i", 0.0613, 0.564, 0.8467], ["Te", "2i", 0.2304, 0.0762, 0.5049], ["Te", "2i", 0.4515, 0.2234, 0.1733]], "relaxed_in": "r²SCAN+rVV10", "starting_structure": "a calculated one from the Alexandria database"}, "values": {"unscreened_plasma_energy_of_free_electrons_eV": 2.65, "least_unscreened_plasma_energy_over_polarisations_eV": 2.26, "polarisation_of_plasmon_and_onset": "in the direction in which the crystal conducts best", "lowest_plasmon_eV": 18.9, "interband_onset_eV": null, "reflectance_percent": {"450 nm": 56, "550 nm": 54, "633 nm": 52, "650 nm": 53}, "permittivity_at_633_nm": {"ε1": 9.5, "ε2": 24}, "interband_ε2": {"0.5 eV": 22, "0.75 eV": 25, "1 eV": 25, "1.25 eV": 22, "1.5 eV": 24, "2 eV": 24, "3 eV": 20, "5 eV": 5.6}, "colour_CIELAB": {"L*": 78, "a*": -1, "b*": -2, "C*": 2}, "sunlight_absorbed_by_an_opaque_piece_percent": 47, "daylight_through_a_10_nm_film_percent": 17, "width_of_hyperbolic_range_eV": 0.0, "absorption_of_a_small_sphere_in_water_um2_per_um3": {"400 to 700 nm": 10, "700 to 1350 nm": 3.7}, "mean_interband_ε2_from_800_to_2500_nm": 24}, "ground_state": {"method": "r²SCAN+rVV10", "program": "dft", "energy_above_hull_meV_per_atom": 93, "magnetic_order": "none"}, "notes_on_the_results": {"notes": ["The free electrons' plasma energy is 2.65 eV (3.0 at 54° from c, 2.7 at 28° from a and 2.3 at 31° from b). The plasmon is given for light polarised in the direction in which the crystal conducts best. That polarisation's ε₁ first rises through zero at 0.53 eV, but with an ε₂ of 27 that is too damped to count as a plasmon. The lowest zero that is sharp, or has little loss, is the plasmon at 18.90 eV.", "Up to 8 eV, the mean ε₂ of the transitions between bands has a local peak of 26 at 2.4 eV. For light polarised in the direction in which the crystal conducts best, the ε₂ of the transitions between bands is already over 1 at 0.3 eV, the lowest energy that is looked at, so no onset is given. A clear window, in which it stays under 1 just above the plasmon, is looked for only where the plasmon lies under 5 eV.", "At 633 nm, depending on the polarisation, the reflectance runs from 50 to 55%, a contrast of 5 points.", "The absorption of a small sphere of it in water has no strong, clear peak between 0.5 and 5 eV, but rises to 96 μm² per μm³ by 5 eV. The sphere's plasmon needs ε₁ near −3.5 and a small ε₂.", "From 5.48 eV to 7.44 eV, ε₁ is negative for one polarisation and positive for another, and that is the widest of several such stretches. But to count as hyperbolic it has to be larger in size than ε₂ in both, and no such range is 0.05 eV wide. Within that stretch it comes nearest at 6.16 eV, where ε is −1.5 + 4.5i at 32° from a and 1.3 + 5.0i at 59° from a."]}, "run_times": {"this_property": ["r²SCAN+rVV10 single point with independent-particle optics (8 atoms, 7×7×7 k-mesh, 131 bands, k·p interpolation between the k-points): 2.0 min on 16 vCPUs (Intel Xeon)."]}}